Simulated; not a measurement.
{"formula": "LaNiIr", "space_group": "C2/m", "property": "relaxed structure and formation energy", "method": {"name": "r²SCAN", "program": "dft", "known_error": "On alloys and other crystals with few anions or none in our tests, it missed measured formation enthalpies by 0.05 eV per atom and volumes by 1.5% on average. Its competing phases and elements may have used any of our builds. Put on one zero, their energies agreed within 0.13 meV per atom in nine of ten, but about one magnetic run in fifty ended in another state."}, "notes": ["A learned potential took the relaxation's first steps, and DFT finished it. No distortion of lower symmetry was looked for, except any that an order of spins or orbitals brings, so the crystal may be unstable against one.", "The values with spin–orbit coupling rest on a further run, with no atom moved. All the others leave it out.", "The hull is built from a list of measured and predicted phases of these elements, in the same method. Most of those were relaxed by a learned potential and then loosely by DFT, which in a few left the potential's cell as it was.", "In our tests the cohesive energies of 22 transition metals missed by 0.4 eV per atom on average, and a compound carries its elements' errors in proportion.", "The states at the Fermi level are averaged over about 0.1 eV.", "A label such as Ir1 counts that element's sites, in the structure's order.", "The formation energy is relative to double hcp La, ferromagnetic fcc Ni and fcc Ir."], "structure": {"cell": {"a": 9.761, "b": 4.251, "c": 5.496, "beta": 97.65}, "sites": [["La", "4i", 0.3002, 0, 0.2616], ["Ni", "4i", 0.4347, 0, 0.7759], ["Ir", "2a", 0, 0, 0], ["Ir", "2c", 0, 0, 0.5]], "relaxed_in": "r²SCAN", "before_relaxation": {"source": "a calculated one from the Alexandria database", "space_group": "C2/m", "cell": {"a": 9.8, "b": 4.281, "c": 5.523, "beta": 97.37}, "sites": [["La", "4i", 0.3007, 0, 0.2609], ["Ni", "4i", 0.4314, 0, 0.7751], ["Ir", "2a", 0, 0, 0], ["Ir", "2c", 0, 0, 0.5]]}}, "values": {"formation_energy_eV_per_atom": -0.493, "energy_above_hull_meV_per_atom": 80, "cohesive_energy_eV_per_atom": 5.73, "band_gap_eV": 0.0, "states_at_fermi_level_per_eV_per_atom": 0.44, "unenhanced_sommerfeld_coefficient_mJ_per_K2_per_mol_of_atoms": 1.04, "density_g_per_cm3": 11.46, "volume_Å3_per_atom": 18.84, "magnetic_order": "none", "formation_energy_with_spin_orbit_eV_per_atom": -0.494, "band_gap_with_spin_orbit_eV": 0.0, "states_at_fermi_level_with_spin_orbit_per_eV_per_atom": 0.48, "dimensions_of_bonding": 3, "is_polar": false, "nearest_neighbours_Å": {"Ni–Ir": 2.5, "La–Ni": 2.62}, "neighbours": {"La": "5 Ni (1 at 2.62 and 4 at 2.95 to 3.13 Å), 6 Ir at 3.06 to 3.37 Å and 4 La (2 at 3.60 and 2 at 3.61 Å)", "Ni": "4 Ir (2 at 2.50 and 2 at 2.74 Å), 1 Ni at 2.62 Å and 5 La (1 at 2.62 and 4 at 2.95 to 3.13 Å)", "Ir1": "4 Ni at 2.50 Å, 2 Ir at 2.75 Å and 6 La (2 at 3.09 and 4 at 3.34 Å) [distorted icosahedron]", "Ir2": "4 Ni at 2.74 Å, 2 Ir at 2.75 Å and 6 La (4 at 3.06 and 2 at 3.37 Å)"}, "lowest_mixture_of_other_formulas": [{"formula": "LaIr", "space_group": "P6_3/mmc", "share_of_atoms": 0.333, "formation_energy_eV_per_atom": -0.8, "structure_is_from": "Alexandria"}, {"formula": "LaNi5", "space_group": "P6/mmm", "share_of_atoms": 0.333, "formation_energy_eV_per_atom": -0.235, "structure_is_from": "the Materials Project"}, {"formula": "La2NiIr3", "space_group": "R-3m", "share_of_atoms": 0.333, "formation_energy_eV_per_atom": -0.683, "structure_is_by_analogy": true}], "energy_above_that_mixture_meV_per_atom": 80}, "notes_on_the_results": {"notes": ["Another structure of this formula, one from Alexandria in space group Imma, lies 74 meV per atom below the crystal. That structure has a formation energy of −0.567 eV per atom and 17.6 Å³ per atom, and is listed with 6 atoms in its primitive cell. On its own mesh of k-points, that structure's gap is zero in r²SCAN.", "No lower state came from starting with parallel or opposed spins."]}, "run_times": {"relaxation_and_ground_state": ["The learned potential PET-OMat, first guess at the structure, which DFT may not use (6 atoms): 11 s on 4 vCPUs (AMD EPYC).", "r²SCAN single point, 8 runs (6 atoms): from 9 s (300 k-points, light settings) to 29 s (864 k-points) on 4 vCPUs (Intel Xeon), summing to 2.5 min.", "r²SCAN single point, 4 runs (12 atoms, spin-polarised, light settings): from 16 s (150 k-points) to 51 s (160 k-points) on 16 vCPUs (Intel Xeon), summing to 2.0 min.", "r²SCAN relaxation (6 atoms, 360 k-points, 6 steps): 8 s on 16 vCPUs (AMD EPYC).", "r²SCAN single point with band energies (6 atoms, 400 k-points, bands at 578 k-points): 13 s on 16 vCPUs (Intel Xeon).", "r²SCAN single point with density of states (6 atoms, 162 k-points, 1,296-point k-mesh for the density of states): 10 s on 16 vCPUs (Intel Xeon).", "r²SCAN+SOC single point with density of states (6 atoms, 162 k-points, 1,296-point k-mesh for the density of states): 40 s on 16 vCPUs (Intel Xeon).", "Together these used 62 vCPU-minutes."]}}